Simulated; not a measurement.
{"formula": "Sn3P4", "space_group": "R-3m", "property": "electric field gradients and quadrupole couplings", "method": {"name": "r²SCAN+rVV10", "program": "dft", "known_error": "In our tests on 74 crystals, 83 quadrupole couplings of various elements lay typically 10% from the measured ones, and within 25% four times in five, though small ones can be far off."}, "notes": ["The gradients are for atoms at rest. Vzz is the tensor's principal value of largest size. A site's number counts its element's sites in the structure's order.", "Spin–orbit coupling is left out, which can move the gradients at and beside Sn. In our tests it moved some heavy elements' by next to nothing, and Bi's in Bi₂Se₃ by over half."], "caution": "Some of these results are doubtful; see the notes after them.", "structure": {"cell": {"a": 4.074, "c": 34.93}, "sites": [["Sn", "3a", 0, 0, 0], ["Sn", "6c", 0, 0, 0.1336], ["P", "6c", 0, 0, 0.3709], ["P", "6c", 0, 0, 0.4323]], "relaxed_in": "r²SCAN+rVV10", "starting_structure": "a calculated one from the Alexandria database"}, "values": {"sites": {"Sn1": {"Vzz_1e21_V_per_m2": 3.44, "asymmetry": 0.0}, "Sn2": {"Vzz_1e21_V_per_m2": -5.03, "asymmetry": 0.0}, "P1": {"Vzz_1e21_V_per_m2": 5.73, "asymmetry": 0.0, "Vzz_axis": "along c (towards a neighbouring P)"}, "P2": {"Vzz_1e21_V_per_m2": 4.19, "asymmetry": 0.0, "Vzz_axis": "along c (towards a neighbouring P)"}}}, "ground_state": {"method": "r²SCAN+rVV10", "program": "dft", "energy_above_hull_meV_per_atom": 94, "magnetic_order": "none"}, "notes_on_the_results": {"notes": ["By Löwdin's projections, P1's p orbital along the axis of Vzz holds 1.00 electrons, and the two across it 1.31 each on average; P2's p orbital along the axis of Vzz holds 1.03 electrons, and the two across it 1.28 each on average. These counts move charge from anions to cations, so they compare only between sites with like neighbours, and to about 0.03 electron. In our tests such counts followed large changes of a gradient, but not always those of about 10%.", "At Sn1 and Sn2, a coarser mesh of k-points may change the gradient by up to a quarter, or by 0.04 × 10²¹ V/m² where it is small."]}, "run_times": {"this_property": ["r²SCAN+rVV10 single point with electric field gradients, 2 runs (7 atoms): 7 s (1,250 k-points) and 20 s (2,646 k-points) on 16 vCPUs.", "r²SCAN+rVV10 single point (7 atoms, 675 k-points): 42 s on 4 vCPUs (Intel Xeon).", "Together these used 10 vCPU-minutes."]}}